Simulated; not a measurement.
{"formula": "ScNi", "space_group": "Pm-3m", "property": "relaxed structure and ground state", "method": {"name": "rVV10", "program": "VASP 6.6.1", "in_general": "The crystal is relaxed with density functional theory in VASP, a plane-wave PAW code, using rVV10, a nonlocal van der Waals functional, with spin. DFT starts from a learned potential's guess (PET-MAD or PET-OMat) where that lies near the starting structure, and from the starting structure too where the guess goes far. A few collinear magnetic orders are tried wherever a moment survives, and the relaxation keeps the starting symmetry unless such an order lowers it. All this is at 0 K, for perfectly ordered crystals, without zero-point energy, spin–orbit coupling or a Hubbard U. VASP gives the energies, forces and stresses, and our own optimiser moves the atoms and the cell, with the stress corrected for the finite cutoff."}, "values": {"volume_Å3_per_atom": 15.98, "density_g_per_cm3": 5.39, "formation_energy_eV_per_atom": -0.533, "band_gap_eV": 0.0, "magnetic_order": "none"}, "structure": {"cell": {"a": 3.173}, "sites": [["Sc", "1a", 0, 0, 0], ["Ni", "1b", 0.5, 0.5, 0.5]], "relaxed_in": "rVV10", "starting_structure": "a measured one from the Crystallography Open Database", "before_relaxation": {"space_group": "Pm-3m", "cell": {"a": 3.171}, "sites": [["Sc", "1a", 0, 0, 0], ["Ni", "1b", 0.5, 0.5, 0.5]]}}, "measured": ["Measured at an unlisted temperature: a = 3.171 Å (Transactions of the Metallurgical Society of AIME 224, 1082, 1962; COD 1523178). The relaxed volume is 0.2% larger."], "notes_on_the_results": {"notes": ["Relaxed ScNi: space group Pm-3m, 2 atoms in the primitive cell, 15.98 Å³ per atom, 5.39 g/cm³", "Neighbours: Sc has 8 Ni at 2.75 Å and 6 Sc at 3.17 Å. Ni has 8 Sc at 2.75 Å and 6 Ni at 3.17 Å.", "Formation energy: −0.533 eV per atom, from hcp Sc (space group P6_3/mmc) and ferromagnetic fcc Ni (space group Fm-3m).", "Magnetism: no moments. No lower state came from starting with parallel or opposed spins.", "Band gap (rVV10): none, so it is a metal. The density of states at the Fermi level, averaged over about 0.1 eV, is 0.70 per eV per atom."]}, "run_times": {"this_calculation": ["VASP, rVV10 single point, 14 runs (light settings): from 13 s (2 atoms, 12×12×12 k-mesh) to 1.7 min (4 atoms, 686 k-points, spin-polarised) on 16 vCPUs, summing to 9.6 min.", "The learned potential PET-OMat, finite-difference Hessian to precondition DFT's relaxation, 2 runs (2 atoms): 6 to 10 s each on 4 vCPUs (AMD EPYC).", "VASP, rVV10 relaxation, 2 runs (2 atoms): 80 s (1,458 k-points, 6 steps) and 92 s (3,456 k-points, 3 steps) on 16 vCPUs (Intel Xeon).", "VASP, rVV10 single point with band energies (2 atoms, 1,372 k-points, bands at 140 k-points): 35 s on 16 vCPUs (AMD EPYC).", "Together these used 3.5 vCPU-hours."]}}